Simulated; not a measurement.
{"formula": "Ti3As", "space_group": "I-4", "property": "relaxed structure and formation energy", "method": {"name": "r²SCAN", "program": "dft", "known_error": "On compounds other than oxides and halides in our tests, it missed measured formation enthalpies by 0.06 eV per atom and volumes by 1.6% on average. Its competing phases and elements may have used any of our builds. Put on one zero, their energies agreed within 0.13 meV per atom in nine of ten, but about one magnetic run in fifty ended in another state."}, "notes": ["A learned potential took the relaxation's first steps, and DFT finished it. No distortion of lower symmetry was looked for, except any that an order of spins or orbitals brings, so the crystal may be unstable against one.", "The hull is built from a list of measured and predicted phases of these elements, in the same method. Most of those were relaxed by a learned potential and then loosely by DFT, which in a few left the potential's cell as it was.", "In our tests the cohesive energies of 22 transition metals missed by 0.4 eV per atom on average, and a compound carries its elements' errors in proportion.", "The states at the Fermi level are averaged over about 0.1 eV.", "A label such as Ti1 counts that element's sites, in the structure's order.", "The formation energy is relative to ω-Ti (lower in r²SCAN than its usual form) and black As (not its usual form)."], "structure": {"cell": {"a": 10.157, "c": 5.073}, "sites": [["Ti", "8g", 0.0272, 0.1418, 0.2264], ["Ti", "8g", 0.081, 0.6069, 0.0335], ["Ti", "8g", 0.1816, 0.7158, 0.4938], ["As", "8g", 0.0385, 0.2089, 0.7232]], "relaxed_in": "r²SCAN", "before_relaxation": {"source": "a calculated one from the Open Quantum Materials Database", "space_group": "I-4", "cell": {"a": 10.159, "c": 5.078}, "sites": [["Ti", "8g", 0.0265, 0.1421, 0.2267], ["Ti", "8g", 0.0805, 0.6066, 0.0366], ["Ti", "8g", 0.1826, 0.7159, 0.4903], ["As", "8g", 0.0375, 0.2098, 0.7234]]}}, "values": {"formation_energy_eV_per_atom": -0.739, "energy_above_hull_meV_per_atom": 0, "cohesive_energy_eV_per_atom": 4.97, "band_gap_eV": 0.0, "states_at_fermi_level_per_eV_per_atom": 0.6, "unenhanced_sommerfeld_coefficient_mJ_per_K2_per_mol_of_atoms": 1.43, "density_g_per_cm3": 5.55, "volume_Å3_per_atom": 16.36, "magnetic_order": "none", "dimensions_of_bonding": 3, "is_polar": false, "nearest_neighbours_Å": {"Ti–As": 2.56}, "neighbours": {"Ti1": "4 As (2 at 2.61, 1 at 2.63 and 1 at 2.64 Å) and 10 Ti at 2.85 to 3.47 Å", "Ti2": "2 As at 2.59 and 2.73 Å and 12 Ti at 2.73 to 3.46 Å", "Ti3": "3 As (1 at 2.56, 1 at 2.63 and 1 at 2.74 Å) and 10 Ti at 2.78 to 3.24 Å", "As": "9 Ti at 2.56 to 2.74 Å"}, "lowest_mixture_of_other_formulas": [{"formula": "Ti2As", "space_group": "Pnma", "share_of_atoms": 0.75, "formation_energy_eV_per_atom": -0.938, "structure_is_from": "OQMD"}, {"formula": "Ti", "share_of_atoms": 0.25}], "energy_above_that_mixture_meV_per_atom": -35}, "notes_on_the_results": {"notes": ["Through its 4 As, Ti1 shares edges with 7 Ti, and corners with 18 Ti (Ti–As–Ti 66 to 150°). Through its 2 As, Ti2 shares an edge with 1 Ti, and corners with 14 Ti (Ti–As–Ti 66 to 145°). Through its 3 As, Ti3 shares edges with 3 Ti, and corners with 18 Ti (Ti–As–Ti 66 to 138°).", "Another structure of this formula, one from the Materials Project in space group P4_2/n, is level with the crystal, and has nearly the same volume.", "No lower state came from starting with parallel or opposed spins."]}, "run_times": {"relaxation_and_ground_state": ["The learned potential PET-MAD, first guess at the structure, which DFT may not use (16 atoms): 9 s on 4 vCPUs (Intel Xeon).", "r²SCAN single point, 2 runs (16 atoms): 28 s (160 k-points, light settings) and 34 s (45 k-points, spin-polarised) on 4 vCPUs (Intel Xeon).", "r²SCAN single point, 10 runs (16 atoms): from 15 s (375 k-points) to 75 s (160 k-points, spin-polarised, light settings) on 16 vCPUs, summing to 5.8 min.", "r²SCAN relaxation (16 atoms, 160 k-points, 5 steps): 12 s on 16 vCPUs (AMD EPYC).", "r²SCAN single point with band energies (16 atoms, 160 k-points, bands at 166 k-points): 38 s on 16 vCPUs (Intel Xeon).", "Together these used 1.9 vCPU-hours."]}}